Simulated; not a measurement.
{"formula": "Sr5Ge2N6", "space_group": "C2/c", "property": "relaxed structure and formation energy", "method": {"name": "r²SCAN", "program": "dft", "known_error": "On compounds other than oxides and halides in our tests, it missed measured formation enthalpies by 0.06 eV per atom and volumes by 1.6% on average. Its competing phases and elements may have used one too. Put on one zero, their energies agreed within 0.13 meV per atom in nine of ten, but about one magnetic run in fifty ended in another state."}, "notes": ["A learned potential took the relaxation's first steps, and DFT finished it. No distortion of lower symmetry was looked for, except any that an order of spins or orbitals brings, so the crystal may be unstable against one.", "The hull is built from a list of measured and predicted phases of these elements, in the same method. Most of those were relaxed by a learned potential and then loosely by DFT, which in a few left the potential's cell as it was.", "A label such as Sr1 counts that element's sites, in the structure's order.", "The formation energy is relative to fcc Sr (ferromagnetic in r²SCAN, unlike the real metal; the moments lower that metal by about 8 meV per Sr atom), diamond Ge and N₂ molecules.", "Our list of phases has no other structure of this formula, so none was compared.", "The gap in r²SCAN is typically 20 to 30% too narrow, by our tests."], "values": {"formation_energy_eV_per_atom": -0.806, "energy_above_hull_meV_per_atom": 0, "cohesive_energy_eV_per_atom": 4.3, "band_gap_eV": 1.86, "gap_is_direct": false, "least_direct_gap_eV": 1.98, "density_g_per_cm3": 4.88, "volume_Å3_per_atom": 17.47, "magnetic_order": "none", "dimensions_of_bonding": 3, "is_polar": false, "nearest_neighbours_Å": {"Ge–N": 1.84, "Sr–N": 2.46}, "neighbours": {"Sr1": "6 N (2 at 2.49, 2 at 2.78 and 2 at 3.09 Å)", "Sr2": "7 N at 2.60 to 3.31 Å, 1 Sr at 3.31 Å and 3 Ge (1 at 3.32, 1 at 3.33 and 1 at 3.41 Å) [1 more N at 3.71 Å]", "Sr3": "5 N at 2.46 to 2.66 Å", "Ge": "4 N at 1.84 to 1.98 Å and 1 Ge at 2.61 Å [GeN₄ tetrahedron, angles 96 to 116°]", "N1 and N2": "1 Ge at 1.84 to 1.87 Å and 5 Sr at 2.46 to 2.92 Å", "N3": "2 Ge at 1.92 and 1.98 Å (84° apart) and 5 Sr at 2.64 to 3.31 Å"}, "shortest_distances_of_other_pairs_Å": {"Sr–Ge": 3.09}, "lowest_mixture_of_other_formulas": [{"formula": "Sr2GeN2", "space_group": "P4_2/mbc", "share_of_atoms": 0.769, "formation_energy_eV_per_atom": -0.819, "structure_is_from": "the Materials Project"}, {"formula": "SrN2", "space_group": "I4/mmm", "share_of_atoms": 0.231, "formation_energy_eV_per_atom": -0.654, "structure_is_from": "the Materials Project"}], "energy_above_that_mixture_meV_per_atom": -24}, "structure": {"cell": {"a": 10.381, "b": 6.556, "c": 13.561, "beta": 100.17}, "sites": [["Sr", "4e", 0, 0.1215, 0.25], ["Sr", "8f", 0.0581, 0.2344, 0.9968], ["Sr", "8f", 0.1553, 0.4122, 0.7155], ["Ge", "8f", 0.223, 0.3746, 0.4239], ["N", "8f", 0.0564, 0.4613, 0.373], ["N", "8f", 0.1484, 0.0435, 0.6483], ["N", "8f", 0.2169, 0.0744, 0.4364]], "relaxed_in": "r²SCAN", "before_relaxation": {"source": "a calculated one from the Materials Project", "space_group": "C2/c", "cell": {"a": 10.417, "b": 6.545, "c": 13.607, "beta": 100.19}, "sites": [["Sr", "4e", 0, 0.121, 0.25], ["Sr", "8f", 0.0597, 0.2356, 0.9971], ["Sr", "8f", 0.1551, 0.4127, 0.7155], ["Ge", "8f", 0.2229, 0.3735, 0.4237], ["N", "8f", 0.0565, 0.4594, 0.3726], ["N", "8f", 0.1486, 0.0431, 0.6481], ["N", "8f", 0.2188, 0.0724, 0.4369]]}}, "notes_on_the_results": {"notes": ["Through its 6 N, Sr1 shares faces with 2 Sr, edges with 6 Sr and 2 Ge, and corners with 6 Sr (Sr–N–Sr 101 to 167°) and 4 Ge. Through its 7 N, Sr2 shares faces with 2 Sr, edges with 5 Sr and 4 Ge, and corners with 11 Sr and 2 Ge. Through its 5 N, Sr3 shares edges with 5 Sr and 2 Ge, and corners with 10 Sr (Sr–N–Sr 95 to 174°) and 2 Ge. Through its 4 N, Ge shares edges with 7 Sr and 1 Ge, and corners with 6 Sr.", "The relaxed crystal is itself among the listed phases, one from the Materials Project, and the Materials Project or the COD lists a sample in its space group.", "No moments survive from a start with parallel spins.", "The band gap is indirect, from the zone-boundary point k = (1, 0, 0) to Γ. The least direct gap lies at Γ. Here k is in the reciprocal axes of the conventional cell."]}, "run_times": {"relaxation_and_ground_state": ["r²SCAN single point, 2 runs (26 atoms): 20 s (24 k-points, spin-polarised) and 56 s (100 k-points) on 4 vCPUs (Intel Xeon).", "r²SCAN relaxation (26 atoms, 24 k-points, 6 steps): 51 s on 4 vCPUs (Intel Xeon Platinum 8488C).", "r²SCAN single point with band energies, 3 runs (26 atoms, 24 k-points): from 12 s (bands at 15 k-points) to 31 s (bands at 42 k-points) on 4 vCPUs, summing to 63 s.", "Together these used 13 vCPU-minutes."]}}